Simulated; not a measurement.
{"formula": "LaYGeCl2", "space_group": "P3m1", "property": "refractive index and optical absorption", "method": {"name": "r²SCAN+rVV10 by independent particles, moved to HSE06's gap, without excitons, local fields, phonons or spin–orbit coupling", "program": "dft", "known_error": "In our tests on 54 crystals with direct gaps over 1.2 eV, it missed the refractive index measured below the gap by 3% on average, while Abbe numbers were about a quarter too high, and absorption near the edge was often only half the measured."}, "notes": ["Local fields would lower the index and the absorption most for light polarised perpendicular to its layers. In our tests on four layered semiconductors, that index less the one within the layers was 0.2 to 0.6 too high, so a large birefringence may be half the real one, and a small one many times too small or of the wrong sign. r²SCAN+rVV10 misplaces the f levels of La, so the transitions from or to them are unreliable."], "caution": "The crystal's structure or ground state is in some doubt; see the notes after the results.", "values": {"refractive_index_at_long_wavelengths": 3.23, "electronic_permittivity": 10.5, "refractive_index_at_589_nm": 2.33, "refractive_index_at_589_nm_by_polarisation": {"across c": 1.99, "along c": 3.27}, "birefringence_at_long_wavelengths": 0.765, "birefringence_at_589_nm": 1.282, "abbe_number": null, "onset_of_direct_absorption_at_1_per_μm_eV": 0.96, "onset_above_band_gap_eV": 0.35, "onset_of_direct_absorption_at_10_per_μm_eV": 1.07, "direct_absorption_at_589_nm_per_μm": 27, "efficiency_of_an_ideal_solar_cell_0.5_μm_thick_by_direct_absorption_percent": 15.4}, "structure": {"cell": {"a": 4.235, "c": 9.03}, "sites": [["La", "1a", 0, 0, 0], ["Y", "1b", "1/3", "2/3", 0.3674], ["Ge", "1c", "2/3", "1/3", 0.1917], ["Cl", "1a", 0, 0, 0.5276], ["Cl", "1b", "1/3", "2/3", 0.8193]], "relaxed_in": "r²SCAN+rVV10", "starting_structure": "a calculated one from the Open Quantum Materials Database"}, "ground_state": {"method": "r²SCAN+rVV10", "program": "dft", "energy_above_hull_meV_per_atom": 49, "magnetic_order": "none"}, "notes_on_the_results": {"notes": ["Every transition is moved up by 0.24 eV, which makes the least direct gap 0.96 eV, as in HSE06. The band gap in HSE06 is 0.61 eV, and without phonons nothing is absorbed between the two.", "The transition across r²SCAN+rVV10's least direct gap, at M, is allowed: its Kane energy 2|p|²/m is 1.19 eV, as a mean over polarisations (1.8 across c and 0.00 along c).", "Some polarisation reaches 1 per μm at 0.96 eV, and at 1.43 eV all of them do, a spread of 0.47 eV. By axis, it is first reached at 0.96 eV across c and 1.43 eV along c.", "Up to 8 eV, the mean ε₂, smoothed by 0.1 eV, has peaks of 11 at 1.3 eV, 5.5 at 3.3 eV, 6.3 at 5.1 eV and 6.1 at 7.0 eV.", "Light of 589 nm lies above the direct gap, so the index there is the real part of a complex one, which we haven't tested and which can change fast with the wavelength. The mean index doesn't rise from 656 nm to 486, where it is 2.62 and 2.30, so it has no Abbe number.", "Sunlight (AM1.5G) offers 61.9 mA/cm² above the band gap of 0.61 eV, of which a film 500 nm thick on a mirror, with no reflection at its front, absorbs 50.3 by direct transitions. With only the radiative loss of a perfect absorber with that gap, a film's efficiency would be 15.4%.", "The onsets share the error of HSE06's gap. In our tests on 27 semiconductors to which it gave under 1 eV, HSE06 missed the measured gap by 0.2 eV on average.", "The remaining notes are on the crystal's structure and ground state.", "In r²SCAN+rVV10, a gap as narrow as this crystal's is often half the real one, or less."]}, "run_times": {"this_property": ["HSE06 single point with band energies (5 atoms, 144 k-points, bands at 2 k-points): 30 s on 16 vCPUs (Intel Xeon).", "r²SCAN+rVV10 single point with independent-particle optics (5 atoms, 243 k-points, 68 bands, k·p interpolation between the k-points): 92 s on 4 vCPUs (Intel Xeon).", "r²SCAN+rVV10 single point with independent-particle optics (5 atoms, 243 k-points, 1 k-point for the optics, 26 empty bands): 17 s on 4 vCPUs (Intel Xeon).", "Together these used 15 vCPU-minutes."]}}